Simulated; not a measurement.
{"property": "adsorption energy", "adsorbate": "GaMe3", "adsorbate_name": "trimethylgallium", "adsorbate_formula": "C3H9Ga", "surface": "bare Pd(111)", "series": ["Adsorption of the compounds MMe3 on bare Pd(111), changing the central atom M", "Adsorption of GaMe3 on the close-packed faces of bare metals, changing the metal"], "definition": "The energy of the slab with one adsorbate, less those of the relaxed clean slab and the free adsorbate, so that a negative one means binding. It has no zero-point, thermal or spin–orbit term.", "method": "Plane-wave PAW DFT, with a dipole correction and Gaussian smearing of 0.2 eV, extrapolated to none. r²SCAN+rVV10 relaxed the slabs at a cutoff of 570 eV with a shifted 2×2 mesh, and their energies are single points with a shifted 3×3 mesh. rev-vdW-DF2 and vdW-DF2 each relaxed the lowest structure and its references again, with no search of its own (so a looser form may be lower in it) and with the slab scaled to its own lattice, at 510 eV (570 for vdW-DF2). The free adsorbate is in a box, at Γ with 0.01 eV of smearing, relaxed from a conformer that the learned potential OrbMol chose. The DFT code's cutoffs are the middle of a smooth edge, and its single points have its search for lower electronic states. The slab's runs have no spin, though r²SCAN+rVV10 would lower the clean one's free energy at this smearing by 0.43 eV by making it magnetic, which is probably an artefact.", "slab": "The slab was cut from the bulk crystal, with 4 atomic layers. The lowest 2 are held at the bulk's places. Its cell has 64 Pd, and one adsorbate on one side, which is 0.95 per nm².", "search": "The learned potential PET-MAD with D3 and another learned potential proposed poses from 240 starts and 48 further moves. DFT took a few steps in 19 trials, and went on to relax 8. The search was for the whole molecule, and didn't look for its reactions, whose products may lie much lower. Starts were put in contact, so a barrier may lie between the gas and a structure here.", "known_errors": "Against 21 measured energies of atoms, CH₃, CO and NO on late transition metals, most at a higher coverage than ours, r²SCAN+rVV10 failed our check. It missed them by 0.55 eV on average (23% of their mean), always binding too strongly, and changes between like cases by 0.14 eV (38%). The other methods' errors in the energies were 20% in rev-vdW-DF2, 8% in vdW-DF2 and 8% in RPBE. For CO and NO alone r²SCAN+rVV10's error was 51%, and it put CO on another site on 4 of 5 metals where it is measured on top. None of those adsorbates had Ga. Against the RPA on its own structures, on Cu, Ru, Mo and TiN, r²SCAN+rVV10 bound molecules more strongly by 0.42 eV on average (44%, in 38 cases), and atoms and radicals by 0.45 eV (12%, in 17). rev-vdW-DF2 did so by 21% and 13%. In 70 random cases, two searches that were at least as thorough as this one differed by over 0.05 eV in five (by up to 1.2 eV, or about 50%), and in a sixth only one of them found a minimum with the molecule whole. So a lower structure is missed in a few per cent or more. In 25 cases, 1.3 to 2 times the area moved the energy by 0.02 eV on average (1%), and 0.19 at most. On ten metallic faces two more held layers moved CO's and O's energies by 0.06 eV on average (2%), and by 0.13 at most.", "outcome": "No start stayed whole when DFT relaxed it, even one that began with no bond to the surface, so there is no value for the whole adsorbate. The rest is for the lowest product of those starts or of the same at other sites, which needn't be the lowest that there is.", "energy_of_that_product_eV": {"r²SCAN+rVV10": -2.97, "rev-vdW-DF2": -2.62, "vdW-DF2": -1.98}, "agreement": "The 3 functionals agree on the sign. They span 0.99 eV, or 33% of r²SCAN+rVV10's value.", "in_r²SCAN+rVV10": {"geometry": {"about": "A bond here is a distance within 0.4 Å of the sum of two covalent radii, or 0.3 Å with H.", "binding": "It is split into CH3Ga (bonded to the surface's Pd) and 2 × CH3 (bonded to the surface's Pd). Within the adsorbate 2 Ga–C bonds opened.", "bonds_to_the_surface": {"adsorbate Ga (which had bonds to 3 C) to surface Pd": {"ang": [2.4, 2.43, 2.44], "bond_index_ICOBI": [0.53, 0.49, 0.48]}, "adsorbate C (which had bonds to 1 Ga and 3 H) to surface Pd": {"ang": [2.03, 2.04], "bond_index_ICOBI": [0.68, 0.68]}}, "height_of_its_lowest_Ga_over_the_outermost_Pd_ang": 1.8, "its_most_changed_bonds_free_and_adsorbed_ang": {"Ga–C": [[1.96, 1.949]]}, "largest_move_in_the_slab_but_for_H_ang": {"Pd": 0.17}, "shortest_distance_to_its_periodic_images_ang": 5.46}, "rVV10's_term_within_the_whole_eV": -0.59, "bader_charges_e": {"net_on_the_adsorbate's_atoms": 0.46, "at_its_closest_bonds_before_and_after": {"adsorbate Ga (which had bonds to 3 C)": [1.31, 0.93], "adsorbate C (which had bonds to 1 Ga and 3 H)": [-0.41, -0.11], "surface Pd": [-0.03, -0.18]}}, "dipole_of_the_free_adsorbate_debye": 0.0, "work_function_clean_and_covered_eV": [5.33, 4.6], "d_band_centre_of_the_clean_site_from_the_fermi_level_eV": {"Pd": -1.82}, "structure": {"about": "In Å, from the slab's nearest atom, with z along the outward normal.", "cell_ang": [[11.004, 0.0, 0.0], [-5.502, 9.529, 0.0], [0.0, 0.0, 28.0]], "adsorbate": ["Ga -1.41 -4.04 1.68", "C -0.14 0.33 2.00", "H 0.88 0.29 2.39", "H -0.76 -0.48 2.40", "H -0.60 1.30 2.20", "C -1.35 -4.01 3.62", "H -1.51 -2.99 3.98", "H -0.38 -4.37 3.96", "H -2.14 -4.66 4.01", "C 1.81 -2.52 2.02", "H 2.08 -3.55 2.28", "H 2.63 -1.84 2.25", "H 0.90 -2.21 2.53"], "nearest_atoms_of_the_slab": ["Pd 0.00 0.00 0.00", "Pd 1.42 -2.42 0.03", "Pd -2.78 -4.81 -0.14", "Pd 0.04 -4.81 -0.11", "Pd -1.36 -2.38 -0.11", "Pd -1.37 2.36 -0.16", "Pd 2.77 -4.80 -0.15", "Pd 4.15 -2.41 -0.15", "Pd 2.77 -0.02 -0.15", "Pd -2.75 -0.02 -0.14", "Pd 1.40 2.35 -0.15", "Pd -1.36 -7.18 -0.14", "Pd -4.12 -2.41 -0.14"]}}, "as_the_other_functionals_relaxed_it": {"rev-vdW-DF2": {"lattice_longer_by_percent": 0.6, "bond_from_its_Ga_to_Pd_ang": 2.42}, "vdW-DF2": {"lattice_longer_by_percent": 5.1, "bond_from_its_Ga_to_Pd_ang": 2.48}}, "orbital_levels_from_the_vacuum_eV": {"about": "An empty level within 1.2 eV of the vacuum is left out.", "r²SCAN+rVV10": {"free_adsorbate": {"highest_filled": -6.41}}}, "runs_below": "They are those on the slab with its adsorbate, and any that ran out of memory. The references' had like inputs, and are left out with their warnings. The first steps were stopped after six on purpose, which the DFT code can call a failure.", "run_times": ["relaxations with a learned potential, and not DFT (77 atoms): 45 s on one shared H100.", "search for poses with the learned potential PET-MAD-S 1.6.0 and D3 (77 atoms): 763 s on 16 vCPUs (Intel Xeon).", "r²SCAN+rVV10 first steps from several poses in the DFT code, 6 runs (77 atoms): 330 to 1,635 s each on 8 vCPUs (AMD EPYC, Intel Xeon).", "r²SCAN+rVV10 relaxation, 7 runs (77 atoms): 198 to 2,505 s each on 8 vCPUs (AMD EPYC, Intel Xeon).", "r²SCAN+rVV10 single point, 2 runs (77 atoms): 303 to 1,081 s each on 8 vCPUs (AMD EPYC, Intel Xeon).", "rev-vdW-DF2 relaxation (77 atoms): 147 s on 8 vCPUs (Intel Xeon).", "rev-vdW-DF2 single point (77 atoms): 197 s on 8 vCPUs (Intel Xeon).", "vdW-DF2 relaxation (77 atoms): 441 s on 8 vCPUs (Intel Xeon).", "vdW-DF2 single point (77 atoms): 127 s on 16 vCPUs (Intel Xeon)."]}